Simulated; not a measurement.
{"formula": "Sn3TeSe6", "space_group": "P2_1/m", "property": "Bader charges", "method": {"name": "r²SCAN+rVV10, with Bader's analysis of the density", "program": "our DFT code", "known_error": "In our tests on over 100 crystals, our DFT code's and VASP's mean charges of an element differed by 0.01 e in the median, and by about 0.3 e at most, in perchlorates, where our DFT code's match a calculation with all the electrons."}, "notes": ["Sites are numbered by element in the order of the structure's list, and are given only where an element's atoms differ by 0.05 e or more.", "A Bader charge is not an oxidation state: in a salt it's usually smaller, and in an alloy it also counts how the atoms share the space.", "Our own script averages the atoms' charges, and gives any maximum of the density on a bond between two like atoms of a non-metal or metalloid to those atoms.", "Electrons between the atoms, as in an electride, count as an atom's unless the density has a maximum there.", "The values leave out spin–orbit coupling."], "caution": "The crystal's structure or ground state is in some doubt; see the notes after the results.", "values": {"mean_charges_e": {"Sn": 1.07, "Te": 0.87, "Se": -0.68}, "charges_of_unlike_sites_e": {"Sn1": 0.92, "Sn2": 0.92, "Sn3": 1.36, "Se1": -0.73, "Se2": -0.67, "Se3": -0.77, "Se4": -0.55, "Se5": -0.76, "Se6": -0.59}, "mean_basin_volumes_Å3": {"Sn": 22.6, "Te": 24.0, "Se": 31.3}}, "structure": {"cell": {"a": 10.76, "b": 3.954, "c": 13.237, "beta": 96.89}, "sites": [["Sn", "2e", 0.0518, 0.25, 0.1604], ["Sn", "2e", 0.4437, 0.25, 0.664], ["Sn", "2e", 0.8581, 0.25, 0.4348], ["Te", "2e", 0.6657, 0.25, 0.9461], ["Se", "2e", 0.0985, 0.25, 0.4154], ["Se", "2e", 0.1533, 0.25, 0.9767], ["Se", "2e", 0.1926, 0.25, 0.7049], ["Se", "2e", 0.4993, 0.25, 0.134], ["Se", "2e", 0.6269, 0.25, 0.4782], ["Se", "2e", 0.7682, 0.25, 0.7756]], "relaxed_in": "r²SCAN+rVV10", "starting_structure": "a calculated one from the Alexandria database"}, "ground_state": {"method": "r²SCAN+rVV10", "program": "our DFT code", "energy_above_hull_meV_per_atom": 105, "magnetic_order": "none"}, "notes_on_the_results": {"notes": ["The remaining notes are on the crystal's structure and ground state.", "The ground state's bands, in r²SCAN+rVV10, touch or overlap only slightly, and that functional can close a real gap."]}, "run_times": {"this_property": ["Our DFT code, r²SCAN+rVV10 single point with Bader charges (20 atoms, 80 k-points): 21 s on 16 vCPUs (AMD EPYC)."]}}